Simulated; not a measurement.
{"formula": "Nb3Si", "space_group": "I-4", "property": "vacancy", "of": {"defect": "Si vacancy", "charge": 0}, "method": {"name": "r²SCAN supercell, relaxed in a fixed cell", "program": "dft", "known_error": "In 25 pure metals the vacancy's energy was 0.3 eV from the measured one on average and up to 1.1 eV off; no alloy or metallic compound was checked, and of magnetic compounds only two oxides, whose O vacancies were 0.3 and 0.9 eV too high."}, "notes": ["It is in a supercell of 48 atoms that repeats every 10.3 Å.", "In the compound the chemical potential of Si is at most its element's, and wherever it is lower, the vacancy costs less by as much."], "caution": "The crystal's structure or ground state is in some doubt; see the notes after the results.", "structure": {"cell": {"a": 10.292, "c": 5.147}, "sites": [["Nb", "8g", 0.014, 0.143, 0.2356], ["Nb", "8g", 0.0822, 0.5968, 0.0124], ["Nb", "8g", 0.1926, 0.7165, 0.4961], ["Si", "8g", 0.0263, 0.2086, 0.7323]], "relaxed_in": "r²SCAN", "starting_structure": "a calculated one from the Materials Project"}, "values": {"formation_energy_with_its_atom_put_in_its_element_eV": 4.06, "the_same_with_no_atom_moved_eV": 4.38, "element_as": "Si (space group Fd-3m)", "change_of_net_moment_muB": 0.0}, "ground_state": {"method": "r²SCAN", "program": "dft", "energy_above_hull_meV_per_atom": 47, "magnetic_order": "none"}, "notes_on_the_results": {"notes": ["Relaxing moves the nearest atoms: 9 Nb by between 0.24 Å inwards and 0.11 Å outwards.", "A learned potential (PET-OMat) gave DFT its first guess, and found no other low minimum by pushing the atoms around this vacancy.", "The remaining notes are on the crystal's structure and ground state.", "Another structure of this formula, a measured one (COD 2106741) in space group P4_2/n, lies 36 meV per atom below the crystal."]}, "run_times": {"this_property": ["The learned potential PET-OMat, relaxations of a supercell with a vacancy (47 atoms, 1 defect position): 19 s on 16 vCPUs (AMD EPYC).", "r²SCAN relaxation in a fixed cell (47 atoms, 3×3×3 k-mesh, 5 steps): 69 s on 16 vCPUs (AMD EPYC).", "r²SCAN single point, 3 runs: from 64 s (16 atoms, 600 k-points) to 2.1 min (47 atoms, 3×3×3 k-mesh, spin-polarised) on 16 vCPUs (AMD EPYC), summing to 4.9 min.", "r²SCAN single point (16 atoms, 81 k-points): 15 s on 4 vCPUs (AMD EPYC).", "r²SCAN single point, 2 runs (47 atoms): 35 s (3×3×3 k-mesh) and 2.5 min (200 k-points) on 16 vCPUs (AMD EPYC).", "r²SCAN relaxation in a fixed cell (48 atoms, 3×3×3 k-mesh, 5 steps): 50 s on 16 vCPUs (AMD EPYC).", "Together these used 2.8 vCPU-hours.", "Its runs, timed or not, include those on the perfect crystal, but not any shared ones behind its element's energy."]}}